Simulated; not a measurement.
{"formula": "CsPuMo2O8", "space_group": "P-3m1", "property": "band gap", "method": {"name": "HSE06, without phonons or spin–orbit coupling", "program": "dft", "known_error": "We have no test on such magnets, and in our tests on four magnetic dioxides of actinides HSE06 missed the measured gap by 0.3 eV on average."}, "notes": ["The least direct gap is taken within one spin.", "HSE06 with spin–orbit coupling isn't set up here for magnets.", "Spin–orbit coupling, which is left out, splits a partly filled f shell, and may change this gap markedly.", "The remaining notes are on the crystal's structure and ground state.", "A partly filled 5f shell has several states in r²SCAN, and a calculation can end in one that is up to 0.1 eV per atom above the lowest, with another gap and another ranking of the magnetic orders.", "r²SCAN puts the filled 5f levels of plutonium too high and the empty ones too low, so the real gap may be much wider than r²SCAN's, as it was by 1.5 to 2 eV in our tests of three dioxides.", "The ground state's two gaps alone don't show whether spin–orbit coupling has inverted the bands.", "r²SCAN can choose the wrong magnetic order, or give one to a crystal that really has none."], "caution": "The crystal's structure or ground state is in some doubt; see the notes after the results.", "structure": {"cell": {"a": 6.017, "c": 8.391}, "sites": [["Cs", "1a", 0, 0, 0], ["Pu", "1b", 0, 0, 0.5], ["Mo", "2d", "1/3", "2/3", 0.2537], ["O", "2d", "1/3", "2/3", 0.0484], ["O", "6i", 0.1714, 0.8286, 0.323]], "relaxed_in": "r²SCAN", "starting_structure": "a calculated one from the Alexandria database"}, "values": {"band_gap_eV": 2.52, "gap_type": "indirect", "valence_top_at": "K", "conduction_bottom_at": "Γ", "least_direct_gap_eV": 2.55, "least_direct_gap_at": "Γ", "band_gap_with_spin_orbit_eV": null}, "ground_state": {"method": "r²SCAN", "program": "dft", "energy_above_hull_meV_per_atom": 23, "band_gap_eV": 0.77, "band_gap_with_spin_orbit_eV": 0.26, "magnetic_order": "ferromagnetic", "kind_of_order_is_decided_in_this_method": false}, "notes_on_the_results": {"notes": ["Both edges belong to the majority spin.", "The remaining notes are on the crystal's structure and ground state.", "The ground state's moments on plutonium are the spins alone, without the orbital moments that spin–orbit coupling brings. The real moments on plutonium, and their order, may be quite different, or they may vanish.", "The magnetic order is undecided, since the lowest states are too close to rank with confidence.", "A run with spin–orbit coupling can settle in several states, so it was started both afresh and from the saved density of a run without the coupling. The start from the density gives the values with the coupling, since it ended 205 meV per Pu atom below the fresh start, which had no gap, or one under 0.05 eV. These starts can't rule out a still lower state. Each run that read the density was on the DFT code, and its time includes a repeat of the run that saved it."]}, "run_times": {"this_property": ["HSE06 single point with band energies, 2 runs (12 atoms, 36 k-points, bands at 3 k-points, spin-polarised): 2.8 to 3.1 min each on 16 vCPUs.", "PBEsol+U single point, 2 runs (12 atoms, 18 k-points, spin-polarised): 17 to 18 s each on 4 vCPUs (Intel Xeon).", "PBEsol+U search for the lowest filling of the orbitals (12 atoms, 18 k-points, spin-polarised, light settings): 3.4 min on 4 vCPUs (Intel Xeon).", "Together these used 1.8 vCPU-hours."]}}